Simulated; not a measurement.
{"formula": "CaPt2Ga5", "space_group": "Immm", "property": "electric field gradients and quadrupole couplings", "method": {"name": "r²SCAN", "program": "dft", "known_error": "These runs use's own PAW data, which differ from the ground state's."}, "notes": ["The gradients are for atoms at rest. Vzz is the tensor's principal value of largest size. A coupling is the size of eQVzz/h, for the isotope's tabulated quadrupole moment Q (Stone, IAEA, INDC(NDS)-0833, 2021). A site's number counts its element's sites in the structure's order.", "Spin–orbit coupling is left out, which can move the gradients at and beside Pt. In our tests it moved some heavy elements' by next to nothing, and Bi's in Bi₂Se₃ by over half.", "We haven't compared a gradient at Pt with measurement, so the known error doesn't cover it."], "caution": "Some of these results are doubtful; see the notes after them.", "values": {"sites": {"Ca": {"Vzz_1e21_V_per_m2": 3.75, "asymmetry": 0.31, "isotope": "43Ca", "quadrupole_coupling_size_MHz": 3.7, "highest_NQR_line_MHz": 0.785}, "Pt": {"Vzz_1e21_V_per_m2": 8.67, "asymmetry": 0.35, "Vzz_axis": "along a"}, "Ga1": {"Vzz_1e21_V_per_m2": -14.0, "asymmetry": 0.18, "isotope": "69Ga", "quadrupole_coupling_size_MHz": 57.9, "highest_NQR_line_MHz": 29.1}, "Ga2": {"Vzz_1e21_V_per_m2": -4.99, "asymmetry": 0.25, "isotope": "69Ga", "quadrupole_coupling_size_MHz": 20.6, "highest_NQR_line_MHz": 10.4}}}, "structure": {"cell": {"a": 3.976, "b": 7.389, "c": 9.894}, "sites": [["Ca", "2a", 0, 0, 0], ["Pt", "4j", 0.5, 0, 0.2556], ["Ga", "2d", 0.5, 0, 0.5], ["Ga", "8l", 0, 0.1955, 0.3549]], "relaxed_in": "r²SCAN", "starting_structure": "a guess, made by putting other elements into a known structure and scaling its cell"}, "ground_state": {"method": "r²SCAN", "program": "dft", "energy_above_hull_meV_per_atom": 48, "magnetic_order": "none"}, "notes_on_the_results": {"notes": ["By Löwdin's projections in the DFT code, Pt's d orbitals hold 8.99 electrons, and dxy + dx²−y² − (dxz + dyz)/2 − dz² is −0.05, with z along the axis of Vzz. These counts move charge from anions to cations, so they compare only between sites with like neighbours, and to about 0.03 electron. A positive imbalance makes Vzz more positive, but uneven p orbitals, which aren't counted, often outweigh it.", "The gradient at Pt is what is left of large parts that cancel.", "At Ca, Ga1 and Ga2, a coarser mesh of k-points may change the gradient by up to a quarter, or by 0.04 × 10²¹ V/m² where it is small."]}, "run_times": {"this_property": ["r²SCAN single point with electric field gradients (8 atoms, 3,600 k-points): 2.3 min on 4 vCPUs (Intel Xeon).", "r²SCAN single point with electric field gradients on a coarser k-mesh as a check (8 atoms, 1,536 k-points): 62 s on 4 vCPUs (Intel Xeon).", "r²SCAN single point (8 atoms, 640 k-points): 30 s on 4 vCPUs (AMD EPYC).", "Together these used 15 vCPU-minutes."]}}